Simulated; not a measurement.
{"formula": "NiAlW2O8", "space_group": "P1", "property": "effective masses", "method": {"name": "r²SCAN+U without spin–orbit coupling or phonons, as the bare bands' conductivity masses, averaged over each edge's carriers at 300 K", "program": "The DFT code and BoltzTraP2 26.3.1"}, "notes": ["A carrier's mass is the harmonic mean over directions.", "The distance to the next band is the least at one k-point, among the states within 0.1 eV of the edge.", "Spin–orbit coupling on its heavy atoms can change the masses markedly.", "The moments are held in their order, which a real crystal may have lost at 300 K. Another order, even of nearly the same energy, can halve or double a heavy mass.", "Values are capped at 50 mₑ. A heavier mass is only rough, and the interpolation's noise can make it far too light.", "These masses can depend strongly on the U, and with the same U two codes differed by a quarter in one of our tests. Real carriers in such a crystal may hop as small polarons, which are left out.", "The remaining notes are on the crystal's structure and ground state.", "The gap in r²SCAN+U may be too narrow, but a U on Mo or W can also open a gap in a crystal that is really a metal.", "The magnetic orders were compared without spin–orbit coupling, which is strong on W, and can change which is lowest.", "r²SCAN+U can choose the wrong magnetic order, or give one to a crystal that really has none."], "caution": "Some of these results are doubtful; see the notes after them.", "values": {"electron_mass_mₑ": 10, "electron_masses_by_direction_mₑ": {"at 2° from the normal to the bc plane": 5.5, "at 5° from the normal to the ab plane": 12, "at 5° from b": 30}, "electron_density_of_states_mass_mₑ": 10, "effective_density_of_conduction_states_at_300_K_per_cm3": 8.5e+20, "distance_to_the_next_conduction_band_of_its_spin_eV": 0.01, "hole_mass_mₑ": 16, "hole_masses_by_direction_mₑ": {"along [01−1]": 7.0, "along a": 23, "at 27° from [011]": "over 50"}, "hole_density_of_states_mass_mₑ": 14, "effective_density_of_valence_states_at_300_K_per_cm3": 1.3e+21, "distance_to_the_next_valence_band_of_its_spin_eV": 0.03}, "structure": {"cell": {"a": 4.973, "b": 5.528, "c": 9.017, "alpha": 90.27, "beta": 90.61, "gamma": 90.8}, "sites": [["Ni", "1a", 0, 0, 0], ["Ni", "1a", 0.4987, 0.2886, 0.5006], ["Al", "1a", 0.001, 0.9857, 0.5008], ["Al", "1a", 0.4979, 0.3006, 0.0016], ["W", "1a", 0.0055, 0.4792, 0.7511], ["W", "1a", 0.5061, 0.8215, 0.7479], ["W", "1a", 0.5122, 0.8234, 0.2457], ["W", "1a", 0.9971, 0.4794, 0.2527], ["O", "1a", 0.14, 0.2571, 0.3775], ["O", "1a", 0.1542, 0.7675, 0.3598], ["O", "1a", 0.1593, 0.7628, 0.8564], ["O", "1a", 0.1753, 0.2831, 0.8839], ["O", "1a", 0.3181, 0.0172, 0.6082], ["O", "1a", 0.319, 0.5319, 0.6371], ["O", "1a", 0.3287, 0.5303, 0.1355], ["O", "1a", 0.3502, 0.0456, 0.1134], ["O", "1a", 0.6383, 0.0402, 0.881], ["O", "1a", 0.6739, 0.5231, 0.8617], ["O", "1a", 0.6765, 0.0114, 0.3879], ["O", "1a", 0.6838, 0.5276, 0.3601], ["O", "1a", 0.824, 0.2871, 0.1126], ["O", "1a", 0.8262, 0.7621, 0.1309], ["O", "1a", 0.8306, 0.7609, 0.6277], ["O", "1a", 0.8577, 0.258, 0.6189]], "relaxed_in": "r²SCAN+U (U = 2.4 eV on Ni and 3 eV on W)", "starting_structure": "a calculated one from the Materials Project"}, "ground_state": {"method": "r²SCAN+U", "program": "dft", "energy_above_hull_meV_per_atom": 48, "magnetic_order": "antiferromagnetic"}, "notes_on_the_results": {"notes": ["Holes: 7.04 mₑ along [01−1], 23.2 along a and 650 at 27° from [011], with a harmonic mean of 16.1. Their density-of-states mass, with all bands and valleys, is 13.7 mₑ. At the edge's own wavevector, the next band of its spin lies 0.18 eV lower. Among the states within 0.1 eV of the edge, that vertical distance falls to about 0.03 eV.", "The magnetic cell is twice as large as the crystal's primitive cell. That folds the bands, so the next band can be the same one, brought from another wavevector.", "The remaining notes are on the crystal's structure and ground state.", "The ground state's band edges weren't searched for again with spin–orbit coupling, so its gap with that may be too wide."], "on_the_method": {"known_error": "We have no test on magnets or on bands as narrow as its electrons' and holes', whose masses depend strongly on the functional and the U, and whose real carriers often hop as small polarons."}}, "run_times": {"this_property": ["r²SCAN+U single point with band energies, 6 runs (48 atoms, 96 k-points, spin-polarised): from 3.0 min (bands at 14 k-points) to 11 min (bands at 320 k-points) on 16 vCPUs (AMD EPYC), summing to 42 min.", "BoltzTraP2, band interpolation and Boltzmann transport (48 atoms, 20 bands, 332 irreducible k-points): 9 s on 4 vCPUs (Intel Xeon).", "Together these used 11 vCPU-hours."]}}